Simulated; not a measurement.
{"formula": "RhO2", "space_group": "Pa-3", "property": "orbital make-up of the electronic states", "method": {"name": "r²SCAN, with Löwdin's projections of the states", "program": "our DFT code", "known_error": "In our tests on 61 crystals, our DFT code and VASP agreed within 0.05 eV on a centre and 1 point on a share nine times in ten, but another choice of orbitals often changes a share by 10 to 60% of itself, and typically moves a centre by 0.1 eV, or by 0.3 for an early metal's d and 0.7 for a metal's p."}, "notes": ["Our DFT code projects the states on free atoms' orbitals, made orthogonal by Löwdin's method, and our own script averages over energy, so counts and shares are approximate.", "A shell's centre is the mean energy of the middle 80% of its filled states, over all its element's atoms, and its marks are the means around their 10% and 90% points. Its count includes its share of the bonds, so a formally empty shell has one too.", "What a shell has below the lowest energy that is counted, as in the 2s bands of N, O and F, is left out, so its count can be short.", "Energies are from the Fermi level, and states are counted down to −12 eV. A shell may have gaps between its marks, so its centre is a mean and needn't be a level. Weight in a distant band can pull a mark far out, and the centre too.", "Densities of states are of both spins, and are converged to about 5%, except beside narrow peaks and in dips. Those at the Fermi level are averaged over about 0.1 eV, so beside a steep edge they take in its tail.", "The rest of the states lies in shells that aren't named, such as most elements' outer s, or in no orbital, as between the atoms. Most metals' empty p shells aren't projected on, so their neighbours' counts and shares take in part of that weight.", "The remaining notes are on the crystal's structure and ground state.", "Without a U, r²SCAN can turn an insulating oxide or halide with moments into a metal.", "r²SCAN can give a metal moments that are too large, or that the real one lacks, and can choose the wrong order."], "caution": "The crystal's structure or ground state is in some doubt; see the notes after the results.", "values": {"filled_shells": {"Rh 4d": {"electrons_per_atom": 7.0, "centre_eV": -3.41, "lower_mark_eV": -7.3, "upper_mark_eV": -0.8}, "O 2p": {"electrons_per_atom": 4.8, "centre_eV": -4.54, "lower_mark_eV": -7.3, "upper_mark_eV": -1.2}}, "states_at_the_fermi_level_per_eV_per_atom": 0.33, "mean_states_per_eV_per_atom_in_ranges_from_the_fermi_level": {"−1.5 to 0 eV": 0.67, "−0.3 to 0 eV": 0.5, "0 to 0.3 eV": 0.28, "0 to 1.5 eV": 0.26}, "shares_at_the_fermi_level_percent": {"O 2p": 50, "Rh 4d": 48, "the rest": 2}, "states_at_the_fermi_level_per_eV_per_atom_of_its_element": {"Rh 4d": 0.48, "O 2p": 0.25}}, "structure": {"cell": {"a": 4.843}, "sites": [["Rh", "4a", 0, 0, 0], ["O", "8c", 0.3527, 0.3527, 0.3527]], "relaxed_in": "r²SCAN", "starting_structure": "a calculated one from the Open Quantum Materials Database"}, "ground_state": {"method": "r²SCAN", "program": "our DFT code", "energy_above_hull_meV_per_atom": 56, "magnetic_order": "ferromagnetic"}, "notes_on_the_results": {"notes": ["Within 1.5 eV of the Fermi level the density of states, per eV and atom and averaged over about 0.1 eV, is highest (1.21) at −1.45 eV. It stays above half of that from −2.08 to −0.93 eV. Within 1.5 eV of the Fermi level it is lowest (0.097) at +1.20 eV.", "The remaining notes are on the crystal's structure and ground state.", "The crystal lies 56 meV per atom above another structure of this formula, a measured one (COD 1538934) in space group P4_2/mnm.", "The ground state leaves out spin–orbit coupling, which is strong on Rh, and can change or remove the moments, and with them the order and any gap."]}, "run_times": {"this_property": ["Our DFT code, r²SCAN single point with density of states (12 atoms, 8×8×8 k-mesh, 14×14×14 k-mesh for the density of states, spin-polarised): 21 s on 16 vCPUs (AMD EPYC)."]}}